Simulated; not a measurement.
{"formula": "CoInGa2O6", "space_group": "C2/c", "property": "band gap", "method": {"name": "HSE06, without phonons or spin–orbit coupling", "program": "dft", "known_error": "In our tests on 44 magnetic insulators of 3d metals, HSE06 missed the measured gap, mostly an edge of absorption, by 0.7 eV on average, and was usually too wide."}, "notes": ["Whether the gap is direct is judged in the zone of the magnetic cell, which is twice as large as the crystal's primitive cell and folds its bands.", "Excitations within a partly filled d shell can absorb light far below this gap.", "HSE06 with spin–orbit coupling isn't set up here for magnets.", "Spin–orbit coupling, which is left out, may change this gap.", "The remaining notes are on the crystal's structure and ground state.", "r²SCAN+U can choose the wrong magnetic order, or give one to a crystal that really has none."], "structure": {"cell": {"a": 9.642, "b": 9.2, "c": 5.286, "beta": 100.14}, "sites": [["Co", "4e", 0, 0.2225, 0.25], ["In", "4e", 0, 0.5932, 0.25], ["Ga", "8f", 0.1867, 0.0895, 0.7958], ["O", "8f", 0.1072, 0.2377, 0.5863], ["O", "8f", 0.1171, 0.4059, 0.1358], ["O", "8f", 0.1358, 0.0814, 0.1183]], "relaxed_in": "r²SCAN+U (U = 2.3 eV on Co)", "starting_structure": "a calculated one from the Alexandria database"}, "values": {"band_gap_eV": 3.17, "gap_type": "indirect, but nearly direct", "least_direct_gap_eV": 3.19, "band_gap_with_spin_orbit_eV": null, "sizes_of_the_largest_moments_within_atomic_spheres_μB": {"Co": 3.08, "O": 0.16}}, "ground_state": {"method": "r²SCAN+U", "program": "dft", "energy_above_hull_meV_per_atom": 75, "band_gap_eV": 1.81, "magnetic_order": "antiferromagnetic", "kind_of_order_is_decided_in_this_method": false}, "run_times": {"this_property": ["HSE06 single point with band energies (40 atoms, 18 k-points, bands at 10 k-points, spin-polarised): 85 s on 32 vCPUs (AMD EPYC)."]}}